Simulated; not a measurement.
{"material": "amorphous SiO₂/largely crystalline HfO₂ with an oxide layer of 75% Pm and 25% Pb", "family": "dipole layers between amorphous silica and largely crystalline hafnia", "design": {"dopant": "Pm", "codopant": "Pb", "share": 25}, "added_cations_1e14_per_cm2": {"Pb": 1.81, "Pm": 5.44}, "method": "Learned potentials made this structure. NEP89 quenched the two films, and PET-MAD relaxed them, and then, with every mass set to 25 u, melted the middle of the stack at 5000 K, held it at 3200 K for 4.5 ps, cooled it to 1400 K in 9 ps and then to 100 K, and relaxed it. r²SCAN in our DFT code at 500 eV (PAW, Γ point, dipole correction) then relaxed it for up to 12 steps, towards 0.12 eV/Å. Atoms tagged 0 stayed where the potentials put them, and those tagged 2 moved as one body. The undoped stacks' and crystalline oxides' values were calculated beforehand in our DFT code, with the same PAW files. A threshold shift is the vacuum step of a blank, which is the same stack with a layer of HfO₂, less this stack's. The learned potential is poor for open 4f shells, so it melted La in place of Pm, and only the DFT relaxation tells the two apart. There Pm is trivalent, with its 4f electrons held in the core, so their levels are left out of the gap.", "check_against_measurements": "This method missed its check: for six elements, differences between mean shifts were 0.32 V off, where 0.25 was allowed and predicting no change gives 0.44. That supports a large change's direction, and not its size. The other quantities are unchecked. No measured shift was compared for Pb. No measured shift was compared for Pm.", "limits": "There is no silicon channel, gate metal or fixed charge, and the layer was put at the interface by hand. The potentials have no explicit long-range electrostatics. PET-MAD's energies favour large dipoles more than r²SCAN's do, so it probably exaggerates differences between layers. The slab's free faces can set its gap. The melt's height is fixed by an assumed volume for each oxide, which the added thickness mostly repeats.", "note": "This is one small glass. Its step scatters from glass to glass by 0.6 to 1.2 V, depending on the layer, so only the mean of many is a prediction. A state's shares are as our DFT code divides it among the atoms, and another division would give other shares.", "caution": "Some of these results are doubtful; see the notes after them.", "zero_of_the_shifts": "The blank only adds HfO₂ to HfO₂, which should shift nothing, yet its vacuum step lies 0.26 ± 0.05 V from that of the stack with no layer, for an unknown cause. So the zero of these shifts is unsure by about that much, and those from the blank were mostly more negative than the measured ones.", "threshold_shift_of_all_cells_V": {"mean": -0.621, "standard_error": 0.069, "cells": 128, "mean_from_the_stack_with_no_layer": -0.356}, "r2SCAN": {"vacuum_step_hafnia_less_silica_eV": -1.016, "slab_gap_eV": 3.798, "highest_filled_state_shares": {"O": 0.88, "Si": 0.01, "Hf": 0.02, "Pm": 0.03, "Pb": 0.06}, "lowest_empty_state_shares": {"O": 0.38, "Si": 0.01, "Hf": 0.06, "Pm": 0.06, "Pb": 0.49}, "threshold_shift_V": -0.214, "largest_force_left_eV_per_angstrom": 0.096, "dopants": {"Pb": {"effective_coordination_number": 2.48, "oxygen_bond_angstrom": 2.294, "share_of_its_oxygens_on_Si": 0.86, "share_of_its_oxygens_on_Hf": 0.29}, "Pm": {"effective_coordination_number": 5.55, "oxygen_bond_angstrom": 2.375, "share_of_its_oxygens_on_Si": 0.38, "share_of_its_oxygens_on_Hf": 0.62}}, "Si_O_Si_bridges": 43, "oxygens_on_one_Si": 10, "O_O_bonds": 0}, "structure_from_the_learned_potentials": {"cell_angstrom": [10.5, 10.5, 29.0], "elements": "O Si O O Si Si O O O O O Si O Si O Si O O Si O O O O Si Si O Si O Si O Si O O O Si Si O O Si O O O Si O Si O Si Si Si O O O Si Si O O O Si O O O O O O O Si O O O O O O O O O Hf Hf O O O O O O O O Hf O O O O O O O Hf O O O O O O Hf Hf O O O O Hf O Hf Hf O O O Hf Hf O O O O Hf O O O Hf O Hf O O O Hf Hf Hf O Hf O Hf O Hf Hf Hf Hf O O Hf Pm O O Pm O O O O O Pm Pm O Pb O O Pm Pm Pb O", "tags": "1000001100100110001011011011110010101011100100010011000011100010000010102122111222221221122212122111122111111221111212211121222222222211112211111111111111111111111", "positions_angstrom": [[8.363, 9.394, 9.439], [5.124, 1.172, 6.024], [5.323, 3.706, 8.362], [8.865, 1.651, 5.727], [7.66, 2.62, 6.246], [10.136, 1.412, 6.697], [0.358, 0.732, 15.148], [3.98, 0.478, 10.049], [8.237, 4.099, 5.994], [4.528, 6.225, 8.368], [2.049, 8.583, 12.958], [8.641, 9.618, 7.854], [7.549, 8.554, 5.002], [3.485, 1.873, 12.834], [2.979, 3.119, 11.959], [0.167, 6.698, 8.388], [8.772, 8.165, 7.152], [3.753, 8.69, 8.829], [2.912, 10.031, 9.27], [9.89, 0.076, 7.576], [9.726, 4.213, 9.882], [4.94, 1.33, 12.318], [0.75, 8.021, 7.592], [10.295, 5.397, 10.826], [1.544, 9.853, 12.133], [2.434, 0.303, 7.888], [7.22, 8.755, 10.411], [7.799, 7.943, 11.646], [2.246, 3.816, 10.712], [3.371, 4.444, 9.783], [5.025, 7.752, 8.413], [9.002, 6.321, 5.184], [6.197, 1.851, 10.099], [10.246, 2.674, 7.726], [10.003, 10.072, 14.38], [6.013, 2.256, 8.559], [8.443, 0.073, 14.637], [3.163, 4.462, 6.965], [10.307, 2.768, 9.372], [1.303, 4.998, 11.319], [6.308, 9.97, 11.071], [3.552, 1.296, 5.644], [1.809, 5.321, 6.663], [2.42, 0.635, 12.73], [9.44, 5.14, 6.212], [1.423, 5.681, 8.216], [2.34, 0.419, 6.278], [9.126, 4.96, 13.656], [8.935, 7.883, 5.544], [7.305, 10.165, 7.13], [1.777, 9.79, 10.472], [8.952, 3.342, 13.754], [4.047, 4.688, 8.357], [1.264, 8.144, 6.043], [5.156, 1.198, 7.662], [0.493, 4.634, 5.942], [6.189, 7.878, 9.517], [5.321, 0.723, 10.883], [9.547, 1.614, 10.155], [9.471, 5.82, 7.69], [0.996, 1.225, 5.872], [10.416, 8.448, 5.139], [9.411, 5.504, 12.146], [2.024, 6.709, 5.796], [6.22, 2.295, 5.534], [6.49, 9.203, 6.081], [7.465, 2.416, 7.85], [5.609, 8.139, 6.937], [10.33, 6.796, 9.968], [2.268, 9.375, 5.756], [1.384, 2.767, 9.838], [5.518, 10.246, 5.347], [4.489, 5.046, 23.948], [2.645, 3.661, 19.079], [6.973, 10.294, 22.18], [8.448, 3.295, 23.567], [9.315, 6.812, 19.797], [5.612, 8.566, 20.446], [2.123, 5.01, 16.521], [1.723, 3.291, 22.181], [4.491, 8.543, 23.944], [6.97, 3.296, 22.184], [9.696, 3.303, 21.98], [4.491, 1.544, 23.945], [10.31, 8.584, 14.912], [5.858, 5.046, 22.474], [4.449, 10.297, 21.987], [5.818, 10.464, 18.089], [8.497, 0.333, 17.761], [1.724, 6.791, 22.183], [2.049, 1.539, 23.995], [9.743, 1.547, 23.933], [8.09, 3.412, 18.155], [0.61, 5.042, 22.466], [0.199, 6.855, 18.075], [7.303, 8.546, 23.995], [2.048, 5.039, 23.996], [0.388, 1.628, 20.321], [3.276, 1.262, 19.781], [5.752, 1.558, 20.314], [1.655, 1.722, 18.659], [0.613, 8.541, 22.464], [4.445, 6.797, 21.989], [2.616, 6.5, 19.048], [8.508, 8.637, 19.723], [5.0, 9.878, 15.455], [6.81, 10.269, 16.108], [0.207, 3.218, 18.141], [7.005, 1.672, 18.483], [0.614, 1.541, 22.463], [7.304, 1.544, 23.994], [3.373, 8.876, 19.284], [8.379, 1.546, 20.004], [9.534, 10.31, 19.667], [4.33, 3.11, 19.933], [2.049, 8.543, 23.995], [0.78, 10.314, 18.355], [6.972, 6.794, 22.185], [1.726, 10.292, 22.178], [1.374, 5.055, 18.316], [5.264, 5.027, 20.239], [2.422, 8.344, 16.548], [9.742, 5.047, 23.94], [9.388, 3.394, 19.862], [9.744, 8.543, 23.935], [8.449, 6.793, 23.568], [4.444, 3.3, 21.989], [9.696, 6.796, 21.979], [7.302, 5.044, 23.998], [3.194, 3.29, 23.573], [8.45, 10.293, 23.565], [5.861, 1.544, 22.473], [9.699, 10.295, 21.979], [3.196, 10.291, 23.571], [0.49, 8.462, 20.261], [6.678, 5.076, 18.461], [5.962, 5.168, 16.579], [4.346, 7.011, 19.93], [3.195, 6.791, 23.573], [5.862, 8.545, 22.472], [4.731, 10.26, 19.803], [8.167, 5.032, 20.183], [0.271, 5.044, 20.202], [1.601, 8.377, 18.47], [9.194, 2.308, 15.998], [3.907, 6.114, 14.761], [8.191, 6.358, 18.104], [2.733, 0.115, 15.448], [6.938, 1.79, 16.291], [7.104, 8.264, 15.761], [10.466, 10.212, 12.71], [7.837, 5.84, 14.155], [10.293, 5.434, 14.697], [4.122, 3.837, 16.053], [8.957, 6.995, 16.097], [2.7, 1.738, 16.966], [8.552, 1.459, 12.046], [5.533, 6.842, 18.437], [5.453, 3.191, 18.301], [4.879, 7.435, 16.314], [1.789, 6.813, 14.555], [6.491, 7.338, 13.274], [3.628, 2.234, 14.373]]}, "structure_after_r2SCAN": {"cell_angstrom": [10.5, 10.5, 29.0], "elements": "O Si O O Si Si O O O O O Si O Si O Si O O Si O O O O Si Si O Si O Si O Si O O O Si Si O O Si O O O Si O Si O Si Si Si O O O Si Si O O O Si O O O O O O O Si O O O O O O O O O Hf Hf O O O O O O O O Hf O O O O O O O Hf O O O O O O Hf Hf O O O O Hf O Hf Hf O O O Hf Hf O O O O Hf O O O Hf O Hf O O O Hf Hf Hf O Hf O Hf O Hf Hf Hf Hf O O Hf Pm O O Pm O O O O O Pm Pm O Pb O O Pm Pm Pb O", "tags": "1000001100100110001011011011110010101011100100010011000011100010000010102122111222221221122212122111122111111221111212211121222222222211112211111111111111111111111", "positions_angstrom": [[8.381, 9.385, 9.432], [5.124, 1.172, 6.024], [5.323, 3.706, 8.362], [8.865, 1.651, 5.727], [7.66, 2.62, 6.246], [10.136, 1.412, 6.697], [0.346, 0.619, 15.008], [3.982, 0.469, 10.033], [8.237, 4.099, 5.994], [4.528, 6.225, 8.368], [2.008, 8.51, 12.866], [8.641, 9.618, 7.854], [7.549, 8.554, 5.002], [3.49, 1.809, 12.749], [2.989, 3.049, 11.876], [0.167, 6.698, 8.388], [8.772, 8.165, 7.152], [3.753, 8.69, 8.829], [2.914, 10.025, 9.253], [9.89, 0.076, 7.576], [9.725, 4.191, 9.826], [4.961, 1.281, 12.286], [0.75, 8.021, 7.592], [10.285, 5.36, 10.783], [1.532, 9.789, 12.051], [2.434, 0.303, 7.888], [7.248, 8.723, 10.397], [7.833, 7.911, 11.62], [2.233, 3.784, 10.674], [3.358, 4.446, 9.77], [5.025, 7.752, 8.413], [9.002, 6.321, 5.184], [6.198, 1.84, 10.09], [10.246, 2.674, 7.726], [9.979, 9.994, 14.205], [6.013, 2.256, 8.559], [8.435, 0.042, 14.394], [3.163, 4.462, 6.965], [10.302, 2.737, 9.363], [1.284, 4.952, 11.298], [6.324, 9.941, 11.028], [3.552, 1.296, 5.644], [1.809, 5.321, 6.663], [2.438, 0.551, 12.678], [9.44, 5.14, 6.212], [1.423, 5.681, 8.216], [2.34, 0.419, 6.278], [9.151, 4.852, 13.575], [8.935, 7.883, 5.544], [7.305, 10.165, 7.13], [1.763, 9.762, 10.406], [9.06, 3.234, 13.672], [4.047, 4.688, 8.357], [1.264, 8.144, 6.043], [5.156, 1.198, 7.662], [0.493, 4.634, 5.942], [6.206, 7.861, 9.496], [5.336, 0.684, 10.849], [9.546, 1.575, 10.121], [9.471, 5.82, 7.69], [0.996, 1.225, 5.872], [10.416, 8.448, 5.139], [9.36, 5.429, 12.07], [2.024, 6.709, 5.796], [6.22, 2.295, 5.534], [6.49, 9.203, 6.081], [7.465, 2.416, 7.85], [5.609, 8.139, 6.937], [10.331, 6.782, 9.965], [2.268, 9.375, 5.756], [1.383, 2.737, 9.799], [5.518, 10.246, 5.347], [4.383, 5.077, 23.539], [2.514, 3.699, 18.74], [6.868, 10.326, 21.772], [8.343, 3.327, 23.158], [9.198, 6.856, 19.399], [5.493, 8.594, 20.04], [2.091, 5.027, 16.2], [1.618, 3.323, 21.773], [4.386, 8.575, 23.536], [6.865, 3.328, 21.776], [9.59, 3.335, 21.571], [4.386, 1.576, 23.536], [10.208, 8.494, 14.738], [5.753, 5.077, 22.066], [4.343, 10.328, 21.579], [5.761, 10.449, 17.717], [8.464, 0.386, 17.413], [1.618, 6.823, 21.775], [1.943, 1.571, 23.586], [9.638, 1.579, 23.525], [7.979, 3.431, 17.733], [0.504, 5.074, 22.058], [0.068, 6.869, 17.631], [7.197, 8.578, 23.587], [1.942, 5.071, 23.588], [0.265, 1.654, 19.937], [3.17, 1.301, 19.46], [5.649, 1.593, 19.896], [1.573, 1.746, 18.314], [0.507, 8.572, 22.056], [4.339, 6.829, 21.58], [2.451, 6.542, 18.706], [8.414, 8.69, 19.366], [4.866, 9.822, 15.15], [6.672, 10.224, 15.762], [0.096, 3.204, 17.722], [6.881, 1.709, 18.086], [0.508, 1.573, 22.055], [7.198, 1.576, 23.586], [3.26, 8.922, 18.872], [8.254, 1.594, 19.618], [9.443, 10.361, 19.28], [4.221, 3.143, 19.533], [1.943, 8.575, 23.586], [0.712, 10.339, 17.988], [6.867, 6.826, 21.776], [1.62, 10.324, 21.77], [1.249, 5.077, 17.946], [5.163, 5.063, 19.824], [2.394, 8.332, 16.176], [9.636, 5.079, 23.532], [9.263, 3.422, 19.46], [9.638, 8.575, 23.527], [8.344, 6.825, 23.16], [4.338, 3.332, 21.581], [9.591, 6.828, 21.571], [7.196, 5.076, 23.589], [3.088, 3.322, 23.165], [8.344, 10.325, 23.156], [5.755, 1.576, 22.065], [9.594, 10.327, 21.571], [3.09, 10.323, 23.162], [0.389, 8.468, 19.856], [6.548, 5.127, 18.047], [5.858, 5.215, 16.19], [4.213, 7.055, 19.525], [3.09, 6.822, 23.165], [5.756, 8.577, 22.064], [4.616, 10.286, 19.417], [8.056, 5.054, 19.774], [0.147, 5.073, 19.798], [1.482, 8.385, 18.083], [9.157, 2.124, 15.802], [3.82, 6.08, 14.46], [8.025, 6.46, 17.742], [2.692, 0.115, 15.236], [6.858, 1.717, 15.912], [6.96, 8.2, 15.27], [10.464, 10.159, 12.572], [7.805, 5.634, 14.055], [10.271, 5.444, 14.591], [4.019, 3.899, 15.76], [8.8, 6.969, 15.745], [2.706, 1.725, 16.71], [8.498, 1.457, 11.996], [5.35, 6.877, 18.007], [5.318, 3.216, 17.872], [4.787, 7.44, 15.912], [1.705, 6.814, 14.452], [6.405, 7.006, 13.019], [3.61, 2.197, 14.274]]}, "notes_on_the_results": {"known_limit": "Where our DFT code holds a lanthanide's 4f shell in the core, it uses pslibrary's PAW files with an added f projector. That projector was set by agreement with VASP, so a repeat in VASP isn't wholly independent. "}, "run_times": ["melt and quench of 2 cells with the learned potential PET-MAD, 64 runs (163 atoms): 2,333 to 4,987 s each on 4 vCPUs (AMD EPYC, Intel Xeon).", "r²SCAN relaxation in our DFT code, 128 runs (163 atoms): 156 to 1,598 s each on 16 vCPUs (AMD EPYC, Intel Xeon).", "HSE06 single point in our DFT code, 4 runs (163 atoms): 1,265 to 1,348 s each on 16 vCPUs (AMD EPYC, Intel Xeon)."]}